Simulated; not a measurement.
{"formula": "MgFeRh4Ga2", "space_group": "P4/mmm", "property": "relaxed structure and formation energy", "method": {"name": "r²SCAN", "program": "dft", "known_error": "On magnetic metals in our tests, it missed measured formation enthalpies by 0.08 eV per atom and volumes by 2% on average. Its competing phases and elements may have used any of our builds. Put on one zero, their energies agreed within 0.13 meV per atom in nine of ten, but about one magnetic run in fifty ended in another state."}, "notes": ["A learned potential took the relaxation's first steps, and DFT finished it. No distortion of lower symmetry was looked for, except any that an order of spins or orbitals brings, so the crystal may be unstable against one.", "The hull is built from a list of measured and predicted phases of these elements, in the same method. Most of those were relaxed by a learned potential and then loosely by DFT, which in a few left the potential's cell as it was.", "In our tests the cohesive energies of 22 transition metals missed by 0.4 eV per atom on average, and a compound carries its elements' errors in proportion.", "The states at the Fermi level are averaged over about 0.1 eV.", "A label such as Ga1 counts that element's sites, in the structure's order.", "Our list of phases has no other structure of this formula, so none was compared.", "r²SCAN puts the magnetic metals Cr, Fe and Co too low in energy beside many of their compounds, so one that has been made can seem unstable, most of all where that element is among its competing phases. In our tests, the formation energies of CoSb, Co₂P, Zr₂Co, HfCo₂, FeGe, FeSi and Cr₃Si lay about 0.1 to 0.2 eV per atom above measured ones, but those of Pt's alloys with Cr or Fe (CrPt₃, FePt, FePt₃ and Fe₃Pt) lay about as far below.", "r²SCAN can give a metal moments that are too large, or that the real one lacks, and can choose the wrong order."], "values": {"formation_energy_eV_per_atom": -0.665, "energy_above_hull_meV_per_atom": 0, "cohesive_energy_eV_per_atom": 4.89, "band_gap_eV": 0.0, "states_at_fermi_level_per_eV_per_atom": 0.15, "unenhanced_sommerfeld_coefficient_mJ_per_K2_per_mol_of_atoms": 0.36, "density_g_per_cm3": 9.63, "volume_Å3_per_atom": 13.61, "magnetic_order": "ferromagnetic", "kind_of_order_is_decided_in_this_method": true, "net_moment_μB_per_formula_unit": 4.47, "dimensions_of_bonding": 3, "is_polar": false, "nearest_neighbours_Å": {"Fe–Rh": 2.58, "Rh–Ga": 2.58, "Mg–Rh": 2.63}, "neighbours": {"Mg": "8 Rh at 2.63 Å and 6 Ga at 3.01 Å", "Fe": "8 Rh at 2.58 Å and 6 Ga at 3.01 Å", "Rh": "2 Fe at 2.58 Å, 4 Ga (2 at 2.58 and 2 at 2.63 Å), 2 Mg at 2.63 Å and 6 Rh (1 at 2.93, 4 at 3.01 and 1 at 3.09 Å)", "Ga1": "8 Rh at 2.58 Å, 4 Fe at 3.01 Å and 2 Mg at 3.01 Å", "Ga2": "8 Rh at 2.63 Å, 4 Mg at 3.01 Å and 2 Fe at 3.01 Å"}, "lowest_mixture_of_other_formulas": [{"formula": "MgRh3Ga2", "space_group": "P-3m1", "share_of_atoms": 0.6, "formation_energy_eV_per_atom": -0.778, "structure_is_by_analogy": true}, {"formula": "Rh2FeGa", "space_group": "Fm-3m", "share_of_atoms": 0.2, "formation_energy_eV_per_atom": -0.548, "structure_is_from": "the Materials Project"}, {"formula": "MgFe3Rh4", "space_group": "R-3m", "share_of_atoms": 0.2, "formation_energy_eV_per_atom": -0.345, "structure_is_by_analogy": true}], "energy_above_that_mixture_meV_per_atom": -19}, "structure": {"cell": {"a": 4.252, "c": 6.022}, "sites": [["Mg", "1a", 0, 0, 0], ["Fe", "1d", 0.5, 0.5, 0.5], ["Rh", "4i", 0, 0.5, 0.2568], ["Ga", "1b", 0, 0, 0.5], ["Ga", "1c", 0.5, 0.5, 0]], "relaxed_in": "r²SCAN", "before_relaxation": {"source": "a calculated one from the Open Quantum Materials Database", "space_group": "P4/mmm", "cell": {"a": 4.29, "c": 6.07}, "sites": [["Mg", "1a", 0, 0, 0], ["Fe", "1d", 0.5, 0.5, 0.5], ["Rh", "4i", 0, 0.5, 0.2568], ["Ga", "1b", 0, 0, 0.5], ["Ga", "1c", 0.5, 0.5, 0]]}}, "notes_on_the_results": {"notes": ["The formation energy is relative to hcp Mg, ferromagnetic bcc Fe, fcc Rh and α-Ga.", "The relaxed crystal is itself among the listed phases, one from OQMD."]}, "run_times": {"relaxation_and_ground_state": ["The learned potential PET-OMat, first guess at the structure, which DFT may not use (8 atoms): 7 s on 4 vCPUs (Intel Xeon).", "r²SCAN single point, 11 runs: from 8 s (8 atoms, 96 k-points, spin-polarised) to 33 s (8 atoms, 768 k-points, spin-polarised) on 4 vCPUs (AMD EPYC), summing to 3.3 min.", "r²SCAN single point, 4 runs (spin-polarised): from 14 s (16 atoms, 250 k-points, light settings) to 20 s (32 atoms, 98 k-points, light settings) on 16 vCPUs (AMD EPYC), summing to 67 s.", "r²SCAN relaxation (8 atoms, 360 k-points, spin-polarised, 6 steps): 13 s on 16 vCPUs (AMD EPYC).", "r²SCAN single point (16 atoms, 384 k-points, spin-polarised): 54 s on 16 vCPUs (AMD EPYC).", "r²SCAN single point with band energies (8 atoms, 768 k-points, bands at 207 k-points, spin-polarised): 13 s on 16 vCPUs (AMD EPYC).", "Together these used 53 vCPU-minutes."]}}